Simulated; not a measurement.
{"formula": "Sc6Ru7Ga16", "space_group": "Fm-3m", "property": "Mössbauer parameters", "of": {"nucleus": "99Ru"}, "method": {"name": "r²SCAN", "program": "dft", "known_error": "In our tests its isomer shifts missed 11 measured ones by 0.06 mm/s on average, of a range of 1.9."}, "notes": ["The parameters are for atoms at rest. Velocities are for the γ ray of 89.4 keV. The coupling is eQVzz, for the excited level's tabulated quadrupole moment Q of +231 mb (Stone, IAEA, INDC(NDS)-0833, 2021). A site's number counts its element's sites in the structure's order.", "The isomer shift is against Ru metal, from the density at the nucleus by a straight line that is fitted to the measured shifts of 11 sites. Four of those are complex ions, which we calculated in salts of our own choice. We haven't compared this nucleus's calculated couplings with measured ones."], "structure": {"cell": {"a": 12.328}, "sites": [["Sc", "24e", 0.2741, 0, 0], ["Ru", "4a", 0, 0, 0], ["Ru", "24d", 0, 0.25, 0.25], ["Ga", "32f", 0.125, 0.125, 0.125], ["Ga", "32f", 0.3455, 0.3455, 0.3455]], "relaxed_in": "r²SCAN", "starting_structure": "a calculated one from the Materials Project"}, "values": {"sites": {"Ru1": {"isomer_shift_mm_per_s": -0.48, "quadrupole_coupling_mm_per_s": 0}, "Ru2": {"isomer_shift_mm_per_s": -0.32, "quadrupole_coupling_mm_per_s": -0.26, "Vzz_1e21_V_per_m2": -3.35, "asymmetry": 0.36, "Vzz_axis": "along ⟨100⟩"}}, "mean_isomer_shift_mm_per_s": -0.35}, "ground_state": {"method": "r²SCAN", "program": "dft", "energy_above_hull_meV_per_atom": 46, "magnetic_order": "none"}, "notes_on_the_results": {"notes": ["At Ru2, a coarser mesh of k-points changes the quadrupole coupling by 0.01 mm/s.", "By Löwdin's projections, Ru1's d orbitals hold 7.60 electrons; Ru2's d orbitals hold 7.52 electrons, and dxy + dx²−y² − (dxz + dyz)/2 − dz² is −0.07, with z along the axis of Vzz. These counts move charge from anions to cations, so they compare only between sites with like neighbours, and to about 0.03 electron. A positive imbalance makes Vzz more positive, but uneven p orbitals, which aren't counted, often outweigh it."]}, "run_times": {"this_property": ["r²SCAN single point with electric field gradients (29 atoms, 6×6×6 k-mesh): 18 s on 16 vCPUs (AMD EPYC).", "r²SCAN single point with electric field gradients (29 atoms, 5×5×5 k-mesh): 44 s on 4 vCPUs (AMD EPYC).", "r²SCAN single point (29 atoms, 6×6×6 k-mesh): 32 s on 16 vCPUs (AMD EPYC).", "Together these used 16 vCPU-minutes."]}}